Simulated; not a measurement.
{"formula": "AgPuO4", "space_group": "C2/m", "property": "plasma frequency and Fermi velocity", "method": {"name": "r²SCAN+U (U = 1 eV on Pu)", "program": "The DFT code and BoltzTraP2 26.3.1", "known_error": "In our tests on 28 metals, its plasma frequencies missed the measured ones by 13% in the median and were mostly too high, most of all in the magnets Fe and FeSn, at 1.7 and 2.6 times the measured."}, "notes": ["BoltzTraP2 interpolated the bands from 2562 irreducible k-points. The sums over the Fermi surface are at 300 K, without spin–orbit coupling. The plasma frequency is Drude's, unscreened. All electrons are taken to have one mean free path λ, which isn't calculated. Correlations that make electrons heavier are left out.", "In reality an actinide's 5f bands are much changed by spin–orbit coupling and by correlation, which are left out, so these figures are only a rough guide wherever those bands reach the Fermi level.", "These figures depend on the U, and this method can leave a real Mott insulator metallic.", "These are the figures of the magnetic order that is given, and can change much with that order.", "The remaining notes are on the crystal's structure and ground state.", "An order of f orbitals can distort a crystal far more here than it really does.", "r²SCAN+U can choose the wrong magnetic order, or give one to a crystal that really has none."], "caution": "Some of these results are doubtful; see the notes after them.", "structure": {"cell": {"a": 6.769, "b": 7.027, "c": 3.522, "beta": 91.5}, "sites": [["Ag", "2a", 0, 0, 0], ["Pu", "2d", 0, 0.5, 0.5], ["O", "4h", 0, 0.2385, 0.5], ["O", "4i", 0.3092, 0, 0.0044]], "relaxed_in": "r²SCAN+U (U = 1 eV on Pu)", "starting_structure": "a calculated one from the Alexandria database"}, "values": {"plasma_frequency_eV": 1.14, "rms_fermi_velocity_1e5_m_per_s": 2.22, "resistivity_times_mean_free_path_1e-16_ohm_m2": 89.2, "lowest_plasma_frequency_eV": 0.65, "highest_plasma_frequency_eV": 1.61, "resistivity_times_mean_free_path_along_best_axis_1e-16_ohm_m2": 51.3, "resistivity_times_mean_free_path_along_worst_axis_1e-16_ohm_m2": 229}, "ground_state": {"method": "r²SCAN+U", "program": "dft", "energy_above_hull_meV_per_atom": 138, "magnetic_order": "antiferromagnetic"}, "notes_on_the_results": {"notes": ["The plasma frequency is 1.61 eV at 9° from the normal to the ab plane, 0.96 at 9° from a and 0.65 along b, with a root mean square of 1.14. On their own k-mesh, these sums have 0.14 states per eV and atom at the Fermi level.", "The resistivity times λ is 51.3 × 10⁻¹⁶ Ω m² at 7° from the normal to the ab plane, 102 at 7° from a and 229 along b, with a harmonic mean of 89.2.", "In this method it has few carriers, whose number rests on a slight overlap of the bands, so these figures are only rough.", "The remaining notes are on the crystal's structure and ground state.", "The ground state's moments on plutonium are the spins alone, without the orbital moments that spin–orbit coupling brings. The real moments on plutonium, and their order, may be quite different, or they may vanish.", "The crystal comes out as a metal with its U, which suits insulators: a U favours moments, and an order of charges or orbitals that would open a gap can be missed.", "Spin–orbit coupling takes the ground state's density of states at the Fermi level from 0.16 to 0.19 per eV per atom."]}, "run_times": {"this_property": ["r²SCAN+U single point with band energies, 12 runs (12 atoms, 500 k-points, spin-polarised): from 83 s (bands at 138 k-points) to 3.7 min (bands at 512 k-points) on 16 vCPUs (Intel Xeon), summing to 28 min.", "BoltzTraP2, band interpolation and Boltzmann transport, 4 runs (12 atoms, 6 bands): from 3 s (138 irreducible k-points) to 29 s (2,562 irreducible k-points) on 4 vCPUs (Intel Xeon), summing to 40 s.", "Together these used 7.5 vCPU-hours."]}}